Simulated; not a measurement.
{"formula": "Ba2Eu2Cu2Ti2O11", "space_group": "P4/mmm", "property": "altermagnetism and spin splitting", "method": {"name": "r²SCAN+U (U = 3 eV on Cu and 1.4 eV on Ti)", "program": "dft", "known_error": "Its classing of a given order agreed with a second analysis for all 137 antiferromagnets in our tests, so it is as sure as the calculated order and structure."}, "notes": ["The remaining notes are on the crystal's structure and ground state.", "r²SCAN can make the volume of a compound of divalent Eu 5% too small. It also binds trivalent Eu too weakly, by about 0.6 eV for each Eu atom beyond its usual error, in our test against measurement.", "r²SCAN+U can choose the wrong magnetic order, or give one to a crystal that really has none."], "caution": "The crystal's structure or ground state is in some doubt; see the notes after the results.", "values": {"is_altermagnet": false, "largest_spin_moment_within_a_sphere_μB": 6.2}, "structure": {"cell": {"a": 3.901, "c": 15.701}, "sites": [["Ba", "2g", 0, 0, 0.2658], ["Eu", "1a", 0, 0, 0], ["Eu", "1b", 0, 0, 0.5], ["Cu", "2h", 0.5, 0.5, 0.3929], ["Ti", "2h", 0.5, 0.5, 0.1254], ["O", "1c", 0.5, 0.5, 0], ["O", "2h", 0.5, 0.5, 0.2444], ["O", "4i", 0, 0.5, 0.1139], ["O", "4i", 0, 0.5, 0.4063]], "relaxed_in": "r²SCAN+U (U = 3 eV on Cu and 1.4 eV on Ti)", "starting_structure": "a calculated one from the Materials Project"}, "ground_state": {"method": "r²SCAN+U", "program": "dft", "energy_above_hull_meV_per_atom": 8, "magnetic_order": "antiferromagnetic"}, "notes_on_the_results": {"notes": ["In the calculated order, Cu spins are opposed in all of the Cu–Cu pairs at 3.36 Å and in all at 3.90 Å. In the calculated order, Eu spins are opposed in all of the Eu1–Eu1 pairs at 3.90 Å and in all of the Eu2–Eu2 pairs at 3.90 Å. An element's sites are numbered as they come in the structure. The real crystal's pattern can be another.", "It isn't an altermagnet, since a translation takes one spin's atoms to the other's, which makes the two spins' bands the same at every k-point. None of the orders that were searched is one.", "The remaining notes are on the crystal's structure and ground state.", "Its Eu has a moment of about 6 μB, which marks it as trivalent, or nearly so. The real trivalent ion has no moment in its ground state, since its orbital moment, which is left out here, cancels its spin. r²SCAN+U also puts its one empty majority-spin 4f level at or just above the Fermi level, which closes any real gap or makes it far too narrow.", "r²SCAN puts europium's filled 4f states too high, which often closes a gap. In that functional the crystal's electrons nearly fill whole bands, so the real one may well be a semiconductor."]}}